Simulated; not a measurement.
{"formula": "Sc12Co6Si", "space_group": "Im-3", "property": "relaxed structure and formation energy", "method": {"name": "r²SCAN", "program": "dft", "known_error": "On magnetic metals in our tests, it missed measured formation enthalpies by 0.08 eV per atom and volumes by 2% on average. Its competing phases and elements may have used any of our builds. Put on one zero, their energies agreed within 0.13 meV per atom in nine of ten, but about one magnetic run in fifty ended in another state."}, "notes": ["A learned potential took the relaxation's first steps, and DFT finished it. No distortion of lower symmetry was looked for, except any that an order of spins or orbitals brings, so the crystal may be unstable against one.", "The hull is built from a list of measured and predicted phases of these elements, in the same method. Most of those were relaxed by a learned potential and then loosely by DFT, which in a few left the potential's cell as it was.", "In our tests the cohesive energies of 22 transition metals missed by 0.4 eV per atom on average, and a compound carries its elements' errors in proportion.", "The states at the Fermi level are averaged over about 0.1 eV.", "The formation energy is relative to hcp Sc (ferromagnetic in r²SCAN, unlike the real metal; the moments lower that metal by about 40 meV per Sc atom), ferromagnetic fcc Co (lower in r²SCAN than its usual form) and diamond Si.", "Our list of phases has no other structure of this formula, so none was compared.", "r²SCAN puts the magnetic metals Cr, Fe and Co too low in energy beside many of their compounds, so one that has been made can seem unstable, most of all where that element is among its competing phases. In our tests, the formation energies of CoSb, Co₂P, Zr₂Co, HfCo₂, FeGe, FeSi and Cr₃Si lay about 0.1 to 0.2 eV per atom above measured ones, but those of Pt's alloys with Cr or Fe (CrPt₃, FePt, FePt₃ and Fe₃Pt) lay about as far below.", "r²SCAN can give a metal moments that are too large, or that the real one lacks, and can choose the wrong order."], "structure": {"cell": {"a": 8.899}, "sites": [["Sc", "24g", 0, 0.1965, 0.2933], ["Co", "12e", 0.1198, 0, 0.5], ["Si", "2a", 0, 0, 0]], "relaxed_in": "r²SCAN", "before_relaxation": {"source": "a calculated one from the Alexandria database", "space_group": "Im-3", "cell": {"a": 8.901}, "sites": [["Sc", "24g", 0, 0.1974, 0.293], ["Co", "12e", 0.1211, 0, 0.5], ["Si", "2a", 0, 0, 0]]}}, "values": {"formation_energy_eV_per_atom": -0.233, "energy_above_hull_meV_per_atom": 68, "cohesive_energy_eV_per_atom": 4.51, "band_gap_eV": 0.0, "states_at_fermi_level_per_eV_per_atom": 0.43, "unenhanced_sommerfeld_coefficient_mJ_per_K2_per_mol_of_atoms": 1.02, "density_g_per_cm3": 4.34, "volume_Å3_per_atom": 18.54, "magnetic_order": "ferrimagnetic", "kind_of_order_is_decided_in_this_method": true, "net_moment_μB_per_formula_unit": 0.51, "dimensions_of_bonding": 3, "is_polar": false, "nearest_neighbours_Å": {"Co–Co": 2.13, "Sc–Co": 2.46, "Sc–Si": 3.14}, "neighbours": {"Sc": "4 Co (1 at 2.46, 2 at 2.75 and 1 at 3.11 Å), 1 Si at 3.14 Å and 9 Sc (4 at 3.26, 4 at 3.27 and 1 at 3.50 Å)", "Co": "1 Co at 2.13 Å and 8 Sc (2 at 2.46, 4 at 2.75 and 2 at 3.11 Å)", "Si": "12 Sc at 3.14 Å [icosahedron]"}, "lowest_mixture_of_other_formulas": [{"formula": "ScCo", "space_group": "Pm-3m", "share_of_atoms": 0.632, "formation_energy_eV_per_atom": -0.295, "structure_is_from": "the Materials Project"}, {"formula": "Sc", "share_of_atoms": 0.228}, {"formula": "Sc5Si3", "space_group": "P6_3/mcm", "share_of_atoms": 0.14, "formation_energy_eV_per_atom": -0.81, "structure_is_from": "the Materials Project"}], "energy_above_that_mixture_meV_per_atom": 68}, "notes_on_the_results": {"notes": ["The relaxed crystal is itself among the listed phases, one from Alexandria."]}, "run_times": {"relaxation_and_ground_state": ["The learned potential PET-OMat, first guess at the structure, which DFT may not use (19 atoms): 10 s on 4 vCPUs (AMD EPYC).", "r²SCAN single point, 5 runs (19 atoms): from 14 s (5×5×5 k-mesh, light settings) to 30 s (108 k-points, spin-polarised, light settings) on 4 vCPUs (AMD EPYC), summing to 1.9 min.", "r²SCAN single point, 6 runs (spin-polarised): from 17 s (19 atoms, 5×5×5 k-mesh, light settings) to 75 s (38 atoms, 128 k-points) on 16 vCPUs (AMD EPYC), summing to 3.2 min.", "r²SCAN relaxation, 5 runs: from 11 s (19 atoms, 5×5×5 k-mesh, 5 steps) to 64 s (38 atoms, 54 k-points, spin-polarised, 5 steps) on 16 vCPUs (AMD EPYC), summing to 2.6 min.", "r²SCAN single point (19 atoms, 5×5×5 k-mesh, spin-polarised, light settings): 3.9 min on 16 vCPUs (AMD EPYC).", "r²SCAN relaxation (38 atoms, 54 k-points, spin-polarised, 6 steps): 8.8 min on 16 vCPUs (AMD EPYC).", "r²SCAN single point with band energies, 4 runs (19 atoms, 256 k-points, spin-polarised): from 32 s (bands at 26 k-points) to 58 s (bands at 57 k-points) on 16 vCPUs (AMD EPYC), summing to 2.7 min.", "Together these used 5.8 vCPU-hours."]}}